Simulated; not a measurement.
{"formula": "Ag2CuSb", "space_group": "P4/mmm", "property": "orbital make-up of the electronic states", "method": {"name": "r²SCAN, with Löwdin's projections of the states", "program": "our DFT code", "known_error": "In our tests on 61 crystals, our DFT code and VASP agreed within 0.05 eV on a centre and 1 point on a share nine times in ten, but another choice of orbitals often changes a share by 10 to 60% of itself, and typically moves a centre by 0.1 eV, or by 0.3 for an early metal's d and 0.7 for a metal's p."}, "notes": ["Our DFT code projects the states on free atoms' orbitals, made orthogonal by Löwdin's method, and our own script averages over energy, so counts and shares are approximate.", "A shell's centre is the mean energy of the middle 80% of its filled states, over all its element's atoms, and its marks are the means around their 10% and 90% points. Its count includes its share of the bonds, so a formally empty shell has one too.", "Energies are from the Fermi level, and states are counted down to −12 eV, or −17 for Sb 5s and Sb 5p. A shell may have gaps between its marks, so its centre is a mean and needn't be a level. Weight in a distant band can pull a mark far out, and the centre too.", "Densities of states are of both spins, and are converged to about 5%, except beside narrow peaks and in dips. Those at the Fermi level are averaged over about 0.1 eV, so beside a steep edge they take in its tail.", "The rest of the states lies in shells that aren't named, such as most elements' outer s, or in no orbital, as between the atoms. Most metals' empty p shells aren't projected on, so their neighbours' counts and shares take in part of that weight.", "These states are calculated without spin–orbit coupling, which would split Sb 5p."], "structure": {"cell": {"a": 4.056, "c": 4.322}, "sites": [["Ag", "2e", 0, 0.5, 0.5], ["Cu", "1a", 0, 0, 0], ["Sb", "1c", 0.5, 0.5, 0]], "relaxed_in": "r²SCAN", "starting_structure": "a calculated one from the Alexandria database"}, "values": {"filled_shells": {"Ag 4d": {"electrons_per_atom": 9.8, "centre_eV": -5.15, "lower_mark_eV": -6.3, "upper_mark_eV": -3.7}, "Cu 3d": {"electrons_per_atom": 9.8, "centre_eV": -2.8, "lower_mark_eV": -3.8, "upper_mark_eV": -2.1}, "Sb 5s": {"electrons_per_atom": 1.8, "centre_eV": -9.62, "lower_mark_eV": -11.3, "upper_mark_eV": -2.7}, "Sb 5p": {"electrons_per_atom": 3.9, "centre_eV": -3.73, "lower_mark_eV": -6.7, "upper_mark_eV": -0.7}}, "states_at_the_fermi_level_per_eV_per_atom": 0.27, "mean_states_per_eV_per_atom_in_ranges_from_the_fermi_level": {"−1.5 to 0 eV": 0.36, "−0.3 to 0 eV": 0.29, "0 to 0.3 eV": 0.27, "0 to 1.5 eV": 0.24}, "shares_at_the_fermi_level_percent": {"Sb 5p": 50, "Ag 4d": 9, "Cu 3d": 9, "Sb 5s": 3, "the rest": 29}, "states_at_the_fermi_level_per_eV_per_atom_of_its_element": {"Ag 4d": 0.05, "Cu 3d": 0.098, "Sb 5s": 0.033, "Sb 5p": 0.54}}, "ground_state": {"method": "r²SCAN", "program": "our DFT code", "energy_above_hull_meV_per_atom": 131, "magnetic_order": "none"}, "notes_on_the_results": {"notes": ["Within 1.5 eV of the Fermi level the density of states, per eV and atom and averaged over about 0.1 eV, is highest (0.47) at the lower end of that range. Within 1.5 eV of the Fermi level it is lowest (0.20) at +0.80 eV."]}, "run_times": {"this_property": ["Our DFT code, r²SCAN single point with density of states (4 atoms, 648 k-points, 3,840-point k-mesh for the density of states): 33 s on 4 vCPUs (Intel Xeon)."]}}